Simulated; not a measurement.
{"formula": "KBaInSb2", "space_group": "C2/m", "property": "orbital make-up of the electronic states", "method": {"name": "r²SCAN+rVV10, with Löwdin's projections of the states", "program": "our DFT code", "known_error": "In our tests on 61 crystals, our DFT code and VASP agreed within 0.05 eV on a centre and 1 point on a share nine times in ten, but another choice of orbitals often changes a share by 10 to 60% of itself, and typically moves a centre by 0.1 eV, or by 0.3 for an early metal's d and 0.7 for a metal's p."}, "notes": ["Our DFT code projects the states on free atoms' orbitals, made orthogonal by Löwdin's method, and our own script averages over energy, so counts and shares are approximate.", "A shell's centre is the mean energy of the middle 80% of its filled states, over all its element's atoms, and its marks are the means around their 10% and 90% points. Its count includes its share of the bonds, so a formally empty shell has one too.", "Energies are from the valence-band top, and states are counted down to −17 eV. A shell may have gaps between its marks, so its centre is a mean and needn't be a level. Weight in a distant band can pull a mark far out, and the centre too.", "The shares of the highest filled and the lowest empty state are means over any states that are degenerate with them. Those within 0.3 eV can differ, since a flatter band nearby can outweigh that state.", "The rest of the states lies in shells that aren't named, such as most elements' outer s, or in no orbital, as between the atoms. Most metals' empty p shells aren't projected on, so their neighbours' counts and shares take in part of that weight.", "The empty d shell of Ba is projected on for the shares, and not for the counts.", "The d shell of Ba is wide enough to take in part of the neighbours' states, so its weight in the filled states can be too high.", "These states are calculated without spin–orbit coupling, which would split Ba 5p, In 5p and Sb 5p."], "caution": "The crystal's structure or ground state is in some doubt; see the notes after the results.", "values": {"filled_shells": {"K 3p": {"electrons_per_atom": 6.0, "centre_eV": -14.75, "lower_mark_eV": -14.8, "upper_mark_eV": -14.7}, "Ba 5p": {"electrons_per_atom": 6.0, "centre_eV": -13.7, "lower_mark_eV": -13.8, "upper_mark_eV": -13.4}, "In 5s": {"electrons_per_atom": 1.2, "centre_eV": -5.64, "lower_mark_eV": -9.4, "upper_mark_eV": -4.2}, "In 5p": {"electrons_per_atom": 1.9, "centre_eV": null, "lower_mark_eV": null, "upper_mark_eV": -1.3}, "Sb 5s": {"electrons_per_atom": 1.7, "centre_eV": -8.62, "lower_mark_eV": -9.5, "upper_mark_eV": -6.0}, "Sb 5p": {"electrons_per_atom": 4.2, "centre_eV": -1.56, "lower_mark_eV": -3.9, "upper_mark_eV": -0.6}}, "shares_within_0.3_eV_of_the_valence_band_top_percent": {"Sb 5p": 84, "Ba 5d": 10, "In 5p": 1, "Sb 5s": 1, "the rest": 3}, "shares_within_0.3_eV_of_the_conduction_band_bottom_percent": {"Sb 5p": 26, "In 5s": 24, "Sb 5s": 11, "Ba 5d": 9, "In 5p": 9, "the rest": 21}, "shares_of_the_highest_filled_state_percent": {"Sb 5p": 92, "Ba 5d": 5, "the rest": 3}, "shares_of_the_lowest_empty_state_percent": {"In 5s": 24, "Sb 5p": 20, "Sb 5s": 17, "In 5p": 6, "Ba 5d": 5, "the rest": 29}}, "structure": {"cell": {"a": 18.301, "b": 4.843, "c": 10.089, "beta": 116.53}, "sites": [["K", "4i", 0.0846, 0, 0.4228], ["Ba", "4i", 0.2334, 0, 0.1791], ["In", "4i", 0.4382, 0, 0.1041], ["Sb", "4i", 0.1225, 0, 0.8024], ["Sb", "4i", 0.3883, 0, 0.7878]], "relaxed_in": "r²SCAN+rVV10", "starting_structure": "a calculated one from the Alexandria database"}, "ground_state": {"method": "r²SCAN+rVV10", "program": "our DFT code", "energy_above_hull_meV_per_atom": 69, "magnetic_order": "none"}, "notes_on_the_results": {"notes": ["Part of In 5p lies far down, among the s bands, which pull its lower mark down to −8.8 eV, and can pull its centre too, which comes out at −3.48 eV, so neither is given as a value.", "The highest energy at which K 3p holds most of the states is −14.62 eV, and the next band begins 0.75 eV above that. The highest energy at which Ba 5p holds most of the states is −13.52 eV, and the next band begins 3.75 eV above that.", "The remaining notes are on the crystal's structure and ground state.", "In r²SCAN+rVV10, a gap as narrow as this crystal's is often half the real one, or less."]}, "run_times": {"this_property": ["Our DFT code, r²SCAN+rVV10 single point with density of states, 2 runs (10 atoms, 196 k-points, 864-point k-mesh for the density of states): 80 s each on 16 vCPUs (Intel Xeon).", "Of these, the runs added for the analysis of the shells (methods run: r²SCAN+rVV10) used 21 vCPU-minutes.", "Of these, the runs added for the analysis of the band edges (methods run: r²SCAN+rVV10) used 21 vCPU-minutes.", "A calculation may also rest on runs that weren't added for it."]}}